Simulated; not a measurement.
{"formula": "GaS", "space_group": "R-3m", "property": "point defect", "of": {"defect": "P on S's site"}, "method": {"name": "DD-RSH-CAM supercell at one k-point, with the atoms held where r²SCAN+rVV10 left them after a search in PBEsol, and corrected for its size", "program": "VASP 6.6.1, with our DFT code for the band gap and the permittivities, and pydefect 0.10.1 for the correction", "known_error": "Four deep acceptors' levels were 0.4 to 1.2 eV deeper than measured."}, "notes": ["Charges from +1 to −1 were calculated, in a supercell of 48 atoms whose images lie 10.8 Å apart. There, at one mean-value k-point, away from Γ, VASP relaxed six defect structures with PBEsol, and then, with r²SCAN+rVV10, the best at each charge that the defect held. A relaxation stops, often at its first step in the second functional, once it is predicted to gain under 4 meV more in the first or 8 meV in the second, and that gain is counted. One that runs out of steps may have up to 50 meV left. The size correction (after Kumagai and Oba) uses a static permittivity of 5.4 to 9.5 by axis.", "The remaining notes are on the crystal's structure and ground state.", "A real form can lie above another if it is made at high pressure or temperature. DFT can also misrank two forms, as r²SCAN puts rutile above anatase, and hcp Co above bcc.", "The gap in r²SCAN+rVV10 is typically 20 to 30% too narrow, by our tests."], "caution": "Some of these results are doubtful; see the notes after them.", "values": {"stable_charges": null, "transition_levels": null}, "structure": {"cell": {"a": 3.588, "c": 23.256}, "sites": [["Ga", "6c", 0, 0, 0.0523], ["S", "6c", 0, 0, 0.2351]], "relaxed_in": "r²SCAN+rVV10", "starting_structure": "a calculated one from the Materials Project"}, "ground_state": {"method": "r²SCAN+rVV10", "program": "our DFT code", "energy_above_hull_meV_per_atom": 6, "magnetic_order": "none"}, "notes_on_the_results": {"notes": ["VASP then ran DD-RSH-CAM on three of the defect's structures and on the perfect cell, with the atoms held. Those are the states that were stable in r²SCAN or might become so, and the hybrid hasn't tested any other charge. The valence-band top is the perfect cell's highest level, moved by r²SCAN's step from its k-point to the true top, and the gap of 2.8 eV is DD-RSH-CAM's by our DFT code. DD-RSH-CAM's share of exact exchange falls from 100% at short range to 17% at long range, which is the inverse of the crystal's electronic permittivity, and is half way between at 0.4 Å.", "Its levels in DD-RSH-CAM aren't settled, since at a charge of +1 a carrier has a wide orbital, which in so small a cell gains up to 0.3 eV too much by exchange with itself.", "Counting from the valence-band top, the study from r²SCAN+rVV10's energies, in HSE06's gap of 2.4 eV, has (0/−1) at 0.39 eV. That puts (0/−1) 2.03 eV below HSE06's conduction-band bottom.", "These further numbers aren't settled. By DD-RSH-CAM's own states, at +1, 0 and −1, (+1/0) lies 0.25 eV above the valence-band top, and (0/−1) lies 0.83 eV above the valence-band top. The energy of so spread a hole depends on the cell. At its one k-point, the perfect crystal's highest filled level lies 0.10 eV below the valence-band top, and the hole gains up to 0.31 eV by exchange with itself.", "The remaining notes are on the crystal's structure and ground state.", "The crystal lies 6 meV per atom above another structure of this formula, a measured one (COD 9008966) in space group P6_3/mmc."]}, "run_times": {"this_property": ["Our DFT code, r²SCAN DFPT permittivity and Born charges with their ground state (4 atoms, 242 k-points, 512-point k-mesh for the density and further k-points of its own for the field's response): 40 s on 4 vCPUs (AMD EPYC).", "Our DFT code, RPA@r²SCAN dielectric matrix at one q-point with its ground state (4 atoms, 16 k-points, 776 empty bands, 150 eV screening cutoff): 7 s on 4 vCPUs (AMD EPYC).", "Our DFT code, DD-RSH-CAM single point (4 atoms, 100 k-points): 6 s on 16 vCPUs (AMD EPYC).", "Our DFT code, DD-RSH-CAM's screened stand-in single point with band energies (4 atoms, 100 k-points, bands at 2 k-points): 14 s on 16 vCPUs (Intel Xeon).", "Our DFT code, r²SCAN single point, 2 runs (4 atoms): 3 s (100 k-points) and 9 s (512 k-points) on 4 vCPUs (Intel Xeon).", "Our DFT code, r²SCAN single point with band energies, 3 runs (4 atoms): from 3 s (100 k-points, bands at 25 k-points) to 5 s (100 k-points, bands at 94 k-points) on 4 vCPUs, summing to 11 s.", "Our DFT code, HSE06 single point with band energies (4 atoms, 100 k-points, bands at 2 k-points): 8 s on 16 vCPUs (AMD EPYC).", "Our DFT code, r²SCAN DFPT Γ-point phonons, permittivity and Born charges with their ground state (4 atoms, 242 k-points, 512-point k-mesh for the density and further k-points of its own for the field's response): 44 s on 4 vCPUs (Intel Xeon 6975P-C).", "pydefect, finite-size charge corrections, 8 runs: 3 s each on 4 vCPUs, summing to 24 s.", "Its runs, timed or not, include those on the perfect crystal, and the semilocal search for the defect's structures."]}}